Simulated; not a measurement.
{"formula": "ScNiPtGa", "space_group": "P-3m1", "property": "electric field gradients and quadrupole couplings", "method": {"name": "r²SCAN", "program": "our DFT code", "known_error": "These runs use's own PAW data, which differ from the ground state's."}, "notes": ["The gradients are for atoms at rest. Vzz is the tensor's principal value of largest size. A coupling is the size of eQVzz/h, for the isotope's tabulated quadrupole moment Q (Stone, IAEA, INDC(NDS)-0833, 2021). A site's number counts its element's sites in the structure's order.", "Spin–orbit coupling is left out, which can move the gradients at and beside Pt. In our tests it moved some heavy elements' by next to nothing, and Bi's in Bi₂Se₃ by over half.", "We haven't compared a gradient at Pt with measurement, so the known error doesn't cover it."], "caution": "Some of these results are doubtful; see the notes after them.", "structure": {"cell": {"a": 4.159, "c": 8.396}, "sites": [["Sc", "2d", "1/3", "2/3", 0.2367], ["Ni", "2d", "1/3", "2/3", 0.9268], ["Pt", "2d", "1/3", "2/3", 0.6043], ["Ga", "1a", 0, 0, 0], ["Ga", "1b", 0, 0, 0.5]], "relaxed_in": "r²SCAN", "starting_structure": "a calculated one from the Open Quantum Materials Database"}, "values": {"sites": {"Sc": {"Vzz_1e21_V_per_m2": -1.48, "asymmetry": 0.0, "isotope": "45Sc", "quadrupole_coupling_size_MHz": 7.88, "highest_NQR_line_MHz": 1.69}, "Ni": {"Vzz_1e21_V_per_m2": -3.8, "asymmetry": 0.0, "isotope": "61Ni", "quadrupole_coupling_size_MHz": 14.9, "highest_NQR_line_MHz": 7.45}, "Pt": {"Vzz_1e21_V_per_m2": -20.2, "asymmetry": 0.0, "Vzz_axis": "along c (towards a neighbouring Ni)"}, "Ga1": {"Vzz_1e21_V_per_m2": 12.6, "asymmetry": 0.0, "isotope": "69Ga", "quadrupole_coupling_size_MHz": 52.3, "highest_NQR_line_MHz": 26.1}, "Ga2": {"Vzz_1e21_V_per_m2": 6.62, "asymmetry": 0.0, "isotope": "69Ga", "quadrupole_coupling_size_MHz": 27.4, "highest_NQR_line_MHz": 13.7}}}, "ground_state": {"method": "r²SCAN", "program": "our DFT code", "energy_above_hull_meV_per_atom": 47, "magnetic_order": "none"}, "notes_on_the_results": {"notes": ["By Löwdin's projections in our DFT code, Pt's d orbitals hold 9.04 electrons, and dxy + dx²−y² − (dxz + dyz)/2 − dz² is −0.07, with z along the axis of Vzz. These counts move charge from anions to cations, so they compare only between sites with like neighbours, and to about 0.03 electron. A positive imbalance makes Vzz more positive, but uneven p orbitals, which aren't counted, often outweigh it.", "The gradient at Pt is what is left of large parts that cancel.", "The gradient at Ni is less sure than the known error says. In our repeats of gradients over 0.3 × 10²¹ V/m² that passed our other checks, our DFT code's and VASP's sizes differed by over a quarter at 17 of 48 sites of Ni, against 4% of the sites of most other elements.", "At Sc, Ni, Ga1 and Ga2, a coarser mesh of k-points may change the gradient by up to a quarter, or by 0.04 × 10²¹ V/m² where it is small."]}, "run_times": {"this_property": ["Our DFT code, r²SCAN single point with electric field gradients (8 atoms, 4,000 k-points): 2.2 min on 4 vCPUs (Intel Xeon).", "Our DFT code, r²SCAN single point with electric field gradients on a coarser k-mesh as a check (8 atoms, 1,800 k-points): 34 s on 4 vCPUs (Intel Xeon).", "Our DFT code, r²SCAN single point (8 atoms, 882 k-points): 14 s on 4 vCPUs (AMD EPYC).", "Together these used 12 vCPU-minutes."]}}